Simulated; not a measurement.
{"formula": "Sr3Sn2O7", "space_group": "I4/mmm", "property": "Seebeck coefficient against doping and temperature", "of": {"carriers": "electrons"}, "method": {"name": "Boltzmann equation at a constant relaxation time, on r²SCAN's bands with spin–orbit coupling", "program": "The DFT code and BoltzTraP2 26.3.1", "known_error": "In our only tests with gaps over 1 eV in r²SCAN, on three oxides and TiCoSb, whose gaps reach 2.2 eV, it fell short of all 14 measured coefficients, typically by a third. Our checks add no k-points between the lines that a note describes, so a value can occasionally be off by several times what they show, above all where many bands cross near an edge, as in a supercell."}, "notes": ["Each mass is that of one parabolic band with as many electrons and the same conductivity or Seebeck coefficient.", "The values without an axis are for grains of all orientations side by side.", "While one sign of carrier conducts, the coefficient depends on how the relaxation time changes with energy, and not on its length. The second set of values has scattering in proportion to the density of states, which in doped crystals missed measurements by more, nearly always falling short, and sometimes had the wrong sign.", "The highest power factor is sought among the dopings of 10¹⁷ to 10²¹ per cm³ that give the coefficient the carriers' own sign, and leave the Fermi level within 0.5 eV of the gap.", "Doping only moves the Fermi level in the static crystal's bands, which is crude at 10²¹ per cm³. Phonon drag and polarons are left out, and whether the crystal can be so doped or so heated isn't calculated.", "The remaining notes are on the crystal's structure and ground state.", "The gap in r²SCAN is typically 20 to 30% too narrow, by our tests."], "caution": "Some of these results are doubtful; see the notes after them.", "structure": {"cell": {"a": 4.063, "c": 20.671}, "sites": [["Sr", "2a", 0, 0, 0], ["Sr", "4e", 0, 0, 0.1857], ["Sn", "4e", 0, 0, 0.4011], ["O", "2b", 0, 0, 0.5], ["O", "4e", 0, 0, 0.3021], ["O", "8g", 0, 0.5, 0.097]], "relaxed_in": "r²SCAN", "starting_structure": "a calculated one from the Alexandria database"}, "values": {"net_doping_per_cm3": [1e+18, 1e+19, 1e+20, 1e+21], "seebeck_coefficient_microvolt_per_K": {"300 K": [-360, -174, -51, null], "600 K": [-451, -257, -97, null], "900 K": [-506, -310, -135, null]}, "seebeck_coefficient_with_scattering_by_density_of_states_microvolt_per_K": {"300 K": [-314, -134, -26, null], "600 K": [-400, -208, -56, null], "900 K": [-450, -256, -87, null]}, "seebeck_coefficient_by_axis_microvolt_per_K": {"a": {"300 K": [-361, -175, -53, null], "600 K": [-454, -261, -102, null], "900 K": [-512, -316, -143, null]}, "c": {"300 K": [-356, -170, -43, null], "600 K": [-440, -246, -76, null], "900 K": [-483, -287, -101, null]}}, "conductivity_over_relaxation_time_1e18_per_ohm_m_s": {"300 K": [0.079, 0.78, 7.1, null], "600 K": [0.076, 0.75, 6.9, null], "900 K": [0.072, 0.71, 6.6, null]}, "conductivity_over_relaxation_time_by_axis_1e18_per_ohm_m_s": {"a": {"300 K": [0.089, 0.89, 8.4, null], "600 K": [0.087, 0.86, 8.2, null], "900 K": [0.084, 0.84, 8.1, null]}, "c": {"300 K": [0.059, 0.58, 4.7, null], "600 K": [0.054, 0.53, 4.3, null], "900 K": [0.047, 0.46, 3.8, null]}}, "fermi_level_above_the_conduction_band_bottom_eV": {"300 K": [-0.04, 0.03, 0.21, null], "600 K": [-0.14, -0.01, 0.19, null], "900 K": [-0.26, -0.07, 0.17, null]}, "conductivity_mass_in_electron_masses": {"300 K": [0.36, 0.36, 0.4, null], "600 K": [0.37, 0.37, 0.41, null], "900 K": [0.39, 0.39, 0.42, null]}, "seebeck_mass_in_electron_masses": {"300 K": [0.35, 0.35, 0.37, null], "600 K": [0.36, 0.36, 0.37, null], "900 K": [0.37, 0.37, 0.38, null]}, "highest_power_factor_over_relaxation_time_1e10_W_per_m_K2_s": {"300 K": 2.5, "600 K": 6.9, "900 K": 12}, "doping_at_that_power_factor_per_cm3": {"300 K": 2e+19, "600 K": 5e+19, "900 K": 9e+19}, "seebeck_coefficient_at_that_power_factor_microvolt_per_K": {"300 K": -134, "600 K": -133, "900 K": -140}, "gap_of_these_bands_eV": 2.97}, "ground_state": {"method": "r²SCAN", "program": "dft", "energy_above_hull_meV_per_atom": 14, "magnetic_order": "none"}, "notes_on_the_results": {"notes": ["The bands have a gap of 2.97 eV, against a gap of 2.96 eV without spin–orbit coupling.", "Within 0.3 eV of their bottom, the conduction bands have minima at Γ (one valley).", "The sums count the calculated bands' states within 1.2 eV of the band edges, with BoltzTraP2's limit on the Fermi function's argument (fd._FD_XMAX) set to 60. For the second set, our script finds the mean squared velocity at each energy in bins of 0.005 meV, on up to eight randomly shifted k-meshes.", "BoltzTraP2 interpolated the bands from 280 k-points that symmetry leaves distinct, and misses further points near the edges by about 2 meV. The crystal's lattice planes lie up to 10.3 Å apart, so each k-point near a band edge was put on a line of 12 across the zone, at right angles to those planes. As a check, the sums were repeated with lines of half as many, and with a Fourier series that is smoother from one line to the next, each time with other random shifts. That changes the given tables of Seebeck coefficients and conductivities by 1% or less, with a coefficient's size taken as at least 86 μV/K and at most 500.", "A null Seebeck coefficient at one doping is where the Fermi level would lie over 0.5 eV beyond the gap, which wasn't calculated.", "The remaining notes are on the crystal's structure and ground state.", "Another structure of this formula, one from the Materials Project in space group Cmcm, lies 13 meV per atom below the crystal."]}, "run_times": {"this_property": ["r²SCAN+SOC single point with band energies, 3 runs (12 atoms, 64 k-points): from 11 s (bands at 26 k-points) to 24 s (bands at 89 k-points) on 16 vCPUs (AMD EPYC), summing to 47 s.", "r²SCAN+SOC single point with band energies (12 atoms, 64 k-points, bands at 181 k-points): 95 s on 4 vCPUs (Intel Xeon).", "BoltzTraP2, band interpolation and Boltzmann transport, 3 runs (12 atoms, 11 bands): from 14 s (183 irreducible k-points) to 19 s (280 irreducible k-points) on 4 vCPUs (AMD EPYC), summing to 49 s.", "BoltzTraP2, band interpolation and search for valleys (12 atoms, 11 bands, 105 irreducible k-points): 3 s on 4 vCPUs (AMD EPYC).", "Together these used 22 vCPU-minutes."]}}